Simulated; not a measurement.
{"formula": "Ge2SiO6", "space_group": "C2/c", "property": "point defect", "of": {"defect": "Al on Ge's site"}, "method": {"name": "HSE06 supercell at one k-point, with the atoms held where r²SCAN left them after a search in PBEsol, and corrected for its size", "program": "VASP 6.6.1, with our DFT code for the band gap and the permittivities, and pydefect 0.10.1 for the correction", "known_error": "Only two deep acceptors' levels were checked, which were 0.06 and 0.13 eV deeper than measured; it binds localised holes less deeply than our study in r²SCAN, by up to 2 eV in the widest gaps."}, "notes": ["Charges from +1 to −1 were calculated, in a supercell of 72 atoms whose images lie 10.6 Å apart. There, at one mean-value k-point, away from Γ, VASP relaxed ten defect structures with PBEsol, and then, with r²SCAN, the best at each charge that the defect held. A relaxation stops, often at its first step in the second functional, once it is predicted to gain under 4 meV more in the first or 8 meV in the second, and that gain is counted. One that runs out of steps may have up to 50 meV left. The size correction (after Kumagai and Oba) uses a static permittivity of 4.0 to 5.1 by axis.", "Only the nearest neighbours are listed, so longer bonds may be left out.", "The remaining notes are on the crystal's structure and ground state.", "The crystal's structure is within 0.1 Å of space group Ibam.", "The gap in r²SCAN is typically 20 to 30% too narrow, by our tests."], "caution": "Some of these results are doubtful; see the notes after them.", "structure": {"cell": {"a": 10.689, "b": 11.198, "c": 5.162, "beta": 118.77}, "sites": [["Ge", "8f", 0.2495, 0.0839, 0.378], ["Si", "4e", 0, 0.2509, 0.25], ["O", "8f", 0.0983, 0.3329, 0.537], ["O", "8f", 0.0989, 0.169, 0.1604], ["O", "8f", 0.2485, 0.0496, 0.7076]], "relaxed_in": "r²SCAN", "starting_structure": "a calculated one from the Alexandria database"}, "values": {"host_band_gap_eV": 5.9, "stable_charges": [0, -1], "further_charges_may_be_stable": true, "transition_levels": [{"charges": "0/-1", "above_valence_band_eV": 1.32, "below_conduction_band_eV": 4.58}]}, "ground_state": {"method": "r²SCAN", "program": "our DFT code", "energy_above_hull_meV_per_atom": 76, "magnetic_order": "none"}, "notes_on_the_results": {"notes": ["VASP then ran HSE06 on two of the defect's structures and on the perfect cell, with the atoms held. Those are the states that were stable in r²SCAN or might become so, and the hybrid hasn't tested any other charge. The valence-band top is the perfect cell's highest level, moved by r²SCAN's step from its k-point to the true top, and the gap of 5.9 eV is HSE06's by our DFT code.", "As the Fermi level rises through the gap, the defect's charge goes from 0 to −1. (0/−1) lies 1.32 eV above the valence-band top and 4.58 eV below the conduction-band bottom. No positive state was found to be stable in the gap (but no starting structure put a second hole into the first one's distortion).", "Counting from the valence-band top, the study from r²SCAN's energies, in the same gap, has (0/−1) at 2.40 eV. That study's energy at a charge of 0 isn't plain r²SCAN's, whose self-interaction tends to spread a carrier. The trapped hole's energy is taken from its orbital, as calculated in the same structure without that carrier.", "At a charge of −1, it has 4 O at 1.73 Å, where Ge had 4 O at 1.74 Å. At a charge of 0, with one unpaired electron and 72% of the atoms' spin on one O, it has 4 O at 1.70 to 1.85 Å, where Ge had 4 O at 1.74 Å.", "With self-interaction taken out, the study in r²SCAN traps a hole 2.40 eV from the valence-band top, at a charge of 0. Methods can differ by half an eV or more on such a carrier, even on one structure.", "HSE06 often makes so wide a gap too narrow, by a few tenths of an eV or, in the widest, by over 2 eV, so levels may lie further from one edge or both than is given, and one just inside the true gap may be missed."]}, "run_times": {"this_property": ["Our DFT code, r²SCAN single point, 2 runs (18 atoms): 11 s (45 k-points) and 33 s (144 k-points) on 4 vCPUs (Intel Xeon).", "Our DFT code, HSE06 single point with band energies (18 atoms, 18 k-points, bands at 1 k-point): 44 s on 16 vCPUs (AMD EPYC).", "Our DFT code, r²SCAN single point with band energies (18 atoms, 81 k-points, bands at 4 k-points): 22 s on 4 vCPUs (Intel Xeon Platinum 8488C).", "Our DFT code, r²SCAN DFPT Γ-point phonons, permittivity and Born charges with their ground state (18 atoms, 45 k-points, further k-points of its own for the field's response): 25 s on 16 vCPUs (AMD EPYC).", "pydefect, finite-size charge corrections, 19 runs: 2 to 3 s each on 4 vCPUs, summing to 52 s.", "Its runs, timed or not, include those on the perfect crystal, and the semilocal search for the defect's structures."]}}